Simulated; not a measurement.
{"material": "amorphous C₈₃H₁₇ at 1.898 g/cm³", "family": "covalent amorphous films", "design": {"base": "C", "second": "H", "second_percent": 17, "third": null, "third_percent": 0, "fourth": null, "fourth_percent": 0, "packing": 61}, "nominal_atomic_percent": {"C": 83.0, "H": 17.0}, "method": "One cell of this glass, which learned potentials quenched from the melt and DFT then relaxed. One cell's values scatter about the glass's. Springs hindered gas molecules from forming while it was hot, and where there is Si they also hinder any O from bonding to C or H. The density is an input. So fast a quench leaves far more dangling bonds than a real film has, and the composition may really crystallise or unmix. VASP then calculated the cells in r²SCAN+rVV10 at one k-point, without spin. A cell counts as relaxed if no force is over 0.15 eV/Å. A learned potential proposes how the ions follow a strain or a field, and directions in which it slides are pinned. That can leave one cell's modulus a fifth too high. The moduli are Voigt's averages, an upper bound. Neighbours are counted within 0.4 Å of the sum of their covalent radii but not across four-membered rings, and their means are over the atoms other than hydrogen. The mean bond length averages each kind of bond's median, and leaves out bonds to hydrogen. The formation energy is from the elements' crystals and molecules, whose runs had their own cutoff and k-meshes, with no correction. The electrons' responses are plain r²SCAN's. The spectrum is of independent electrons on a finer mesh, with the empty bands raised by HSE06's shift. The index is at 633 nm, from ε∞ in a finite field, with that spectrum's dispersion. A defect's absorption can pull a cell's index below √ε∞.", "check_against_measurements": {"summary": "Against measurements on deposited films, at their measured densities, this method's mean error, and its root-mean-square error in a change, were: Young's modulus 15% high and 31% (9 cases, and 4 with no value); index 31% high and 76% (10 cases, and 7 with no value); dielectric constant κ 4% low and 23% (13 cases, and 1 with no value). Over amorphous materials of all sorts, they were 1% high and 2% for 50 bond lengths, and 1% high and 13% for 53 coordination numbers. The index did no better than predicting no change. No formation energy or thermal conductivity was compared.", "properties": {"Young's modulus": {"bar": "missed, with an error in a change of 31%, against a bar of 22% and 143% for predicting no change", "least_change_taken_as_resolved": "37%"}, "dielectric constant κ": {"bar": "missed, with an error in a change of 23%, against a bar of 15% and 40% for predicting no change", "least_change_taken_as_resolved": "27%"}, "mean bond length": {"bar": "missed, with an error in a change of 2.7% among films, against a bar of 2% and 22% for predicting no change", "least_change_taken_as_resolved": "4%"}, "mean coordination number": {"bar": "missed, with an error in a change of 13% (15% among films), against a bar of 10% and 69% for predicting no change", "least_change_taken_as_resolved": "17%"}}, "failed": {"refractive index": "an error in a change of 76%, against a bar of 3.5% and 18% for predicting no change"}}, "atoms_in_the_cell": {"C": 97, "H": 20}, "density_g_per_cm3": 1.898, "youngs_modulus_gpa": 128.714, "mean_coordination": 3.072, "mean_bond_length_angstrom": 1.428, "formation_energy_ev_per_atom": 0.38, "pressure_gpa": -0.395, "bulk_modulus_gpa": 77.623, "shear_modulus_gpa": 52.595, "hse06_gap_between_levels_at_gamma_ev": 0.231, "failures": ["It gave no response to a field. Its gap in r²SCAN is under 0.25 eV, which is too narrow for a finite field."], "structure_from_the_learned_potential": {"cubic_cell_side_angstrom": 10.122, "positions_angstrom": {"C": [[3.462, 4.856, 0.316], [1.697, 4.054, 1.942], [4.991, 7.465, 0.957], [5.156, 4.194, 3.685], [6.348, 6.326, 9.334], [4.826, 9.299, 6.039], [6.663, 5.924, 8.026], [1.628, 7.554, 6.452], [1.244, 4.14, 9.396], [8.396, 3.564, 0.281], [8.275, 5.03, 6.468], [10.111, 9.695, 7.605], [2.716, 8.479, 6.965], [7.561, 4.306, 4.286], [0.131, 4.708, 8.634], [1.03, 9.187, 8.512], [4.185, 4.046, 2.58], [5.434, 8.793, 0.431], [0.218, 4.148, 7.317], [5.201, 0.516, 9.026], [3.711, 3.607, 5.49], [2.365, 1.858, 8.937], [5.053, 6.56, 9.821], [7.889, 0.668, 6.366], [2.223, 6.958, 5.227], [5.548, 5.434, 7.26], [8.03, 2.693, 9.51], [8.023, 5.563, 7.737], [8.955, 5.329, 8.839], [7.19, 8.289, 2.007], [8.428, 9.523, 4.142], [2.625, 1.519, 6.431], [6.248, 8.455, 4.159], [2.862, 0.896, 7.889], [6.181, 0.678, 4.712], [3.382, 1.126, 3.266], [8.581, 9.741, 5.697], [4.124, 5.641, 9.308], [6.049, 4.698, 1.08], [6.521, 4.183, 3.354], [5.875, 1.153, 3.369], [4.746, 2.251, 7.298], [7.215, 4.826, 5.552], [3.583, 7.627, 1.34], [2.767, 8.197, 0.352], [6.64, 9.235, 0.925], [4.036, 7.343, 3.709], [9.491, 4.337, 6.241], [0.742, 2.726, 4.939], [8.263, 1.108, 7.649], [4.642, 9.466, 9.621], [1.719, 3.012, 8.583], [0.049, 7.372, 4.697], [3.328, 8.981, 9.402], [6.961, 1.385, 5.527], [0.32, 8.058, 5.82], [5.767, 9.416, 5.067], [3.804, 8.346, 6.133], [9.42, 0.609, 8.188], [5.398, 7.58, 3.403], [4.709, 1.27, 2.726], [1.043, 2.142, 3.503], [2.131, 4.406, 0.474], [6.935, 5.427, 0.156], [2.499, 9.418, 8.202], [9.223, 3.51, 2.646], [4.873, 4.315, 5.071], [0.884, 7.508, 1.75], [7.467, 1.828, 8.697], [1.715, 7.165, 2.807], [5.851, 4.876, 5.942], [0.551, 8.586, 9.636], [3.114, 7.288, 2.617], [8.198, 3.589, 1.72], [2.882, 3.47, 2.653], [1.234, 6.633, 4.163], [5.934, 7.423, 2.147], [6.513, 0.89, 9.409], [4.579, 4.617, 1.318], [4.333, 5.24, 7.971], [9.5, 0.101, 3.556], [0.319, 0.873, 3.456], [9.676, 9.142, 6.38], [4.369, 1.216, 8.106], [9.796, 3.658, 5.039], [2.531, 2.177, 3.187], [7.176, 0.246, 0.342], [1.372, 8.072, 0.551], [8.224, 4.974, 9.991], [0.503, 3.043, 2.298], [6.898, 4.031, 2.027], [1.134, 3.125, 7.269], [3.474, 7.427, 5.015], [8.883, 3.871, 3.961], [1.388, 2.346, 6.152], [7.426, 8.803, 3.463], [3.752, 2.557, 6.359]], "H": [[0.417, 2.363, 1.446], [9.934, 7.402, 1.862], [5.684, 2.769, 7.387], [1.447, 5.026, 2.362], [4.768, 1.721, 1.739], [9.596, 8.484, 9.728], [2.848, 3.706, 4.86], [9.239, 7.41, 4.164], [3.581, 4.619, 7.514], [8.053, 7.757, 1.595], [2.801, 0.738, 5.693], [6.747, 1.501, 2.827], [8.147, 0.613, 0.649], [1.013, 5.559, 4.085], [4.739, 0.045, 6.656], [3.064, 0.192, 3.715], [7.092, 2.448, 5.407], [9.752, 0.968, 9.15], [2.639, 1.665, 9.97], [1.342, 6.821, 7.225]]}}, "structure_relaxed_by_dft": {"cubic_cell_side_angstrom": 10.122, "positions_angstrom": {"C": [[3.462, 4.899, 0.307], [1.717, 4.024, 1.918], [5.001, 7.487, 0.955], [5.167, 4.192, 3.666], [6.318, 6.332, 9.313], [4.853, 9.269, 6.061], [6.636, 5.935, 8.005], [1.637, 7.531, 6.49], [1.242, 4.189, 9.394], [8.385, 3.602, 0.257], [8.268, 5.07, 6.456], [10.106, 9.663, 7.619], [2.711, 8.49, 6.978], [7.575, 4.325, 4.278], [0.126, 4.757, 8.632], [1.016, 9.156, 8.533], [4.2, 4.034, 2.574], [5.435, 8.819, 0.423], [0.212, 4.181, 7.318], [5.164, 0.554, 9.033], [3.685, 3.628, 5.472], [2.345, 1.881, 8.946], [5.042, 6.581, 9.819], [7.896, 0.65, 6.381], [2.25, 6.905, 5.277], [5.525, 5.455, 7.235], [8.028, 2.733, 9.469], [8.007, 5.591, 7.733], [8.936, 5.366, 8.832], [7.21, 8.328, 1.993], [8.457, 9.509, 4.145], [2.583, 1.515, 6.424], [6.258, 8.459, 4.154], [2.826, 0.908, 7.887], [6.188, 0.685, 4.735], [3.388, 1.112, 3.27], [8.606, 9.736, 5.695], [4.099, 5.675, 9.294], [6.037, 4.688, 1.062], [6.547, 4.215, 3.334], [5.893, 1.147, 3.376], [4.729, 2.237, 7.242], [7.21, 4.849, 5.543], [3.585, 7.631, 1.356], [2.762, 8.187, 0.366], [6.635, 9.279, 0.925], [4.059, 7.291, 3.733], [9.487, 4.373, 6.236], [0.739, 2.74, 4.946], [8.264, 1.07, 7.675], [4.625, 9.492, 9.619], [1.706, 3.041, 8.589], [0.071, 7.327, 4.711], [3.311, 8.983, 9.398], [6.959, 1.388, 5.569], [0.327, 8.021, 5.842], [5.79, 9.412, 5.07], [3.825, 8.326, 6.149], [9.422, 0.576, 8.214], [5.423, 7.565, 3.413], [4.727, 1.262, 2.736], [1.06, 2.15, 3.526], [2.138, 4.438, 0.466], [6.92, 5.469, 0.155], [2.477, 9.431, 8.204], [9.249, 3.526, 2.641], [4.874, 4.316, 5.045], [0.89, 7.45, 1.768], [7.465, 1.845, 8.672], [1.728, 7.111, 2.829], [5.835, 4.911, 5.923], [0.542, 8.532, 9.644], [3.129, 7.264, 2.637], [8.234, 3.595, 1.705], [2.904, 3.453, 2.648], [1.262, 6.581, 4.194], [5.954, 7.443, 2.142], [6.477, 0.949, 9.402], [4.592, 4.625, 1.301], [4.314, 5.246, 7.963], [9.525, 0.098, 3.567], [0.348, 0.874, 3.483], [9.688, 9.117, 6.388], [4.339, 1.235, 8.085], [9.8, 3.688, 5.039], [2.548, 2.177, 3.224], [7.156, 0.3, 0.335], [1.371, 8.031, 0.572], [8.198, 5.014, 9.987], [0.524, 3.024, 2.298], [6.922, 4.04, 2.014], [1.118, 3.15, 7.276], [3.497, 7.383, 5.052], [8.9, 3.899, 3.952], [1.364, 2.359, 6.16], [7.44, 8.831, 3.453], [3.724, 2.544, 6.298]], "H": [[0.424, 2.315, 1.466], [9.938, 7.315, 1.871], [5.677, 2.75, 7.319], [1.47, 5.011, 2.341], [4.777, 1.687, 1.729], [9.585, 8.398, 9.723], [2.794, 3.811, 4.881], [9.272, 7.366, 4.153], [3.56, 4.609, 7.525], [8.086, 7.812, 1.581], [2.723, 0.709, 5.702], [6.778, 1.453, 2.821], [8.141, 0.653, 0.621], [1.062, 5.501, 4.118], [4.776, 10.117, 6.713], [3.042, 0.154, 3.66], [7.131, 2.447, 5.432], [9.756, 0.931, 9.18], [2.637, 1.678, 9.977], [1.372, 6.819, 7.292]]}}, "run_times": ["melt and quenches on learned NEPs in LAMMPS, and an anneal on PET-MAD-S 1.6, 6 runs (110 to 117 atoms): 6,077 to 9,390 s each on 4 vCPUs (AMD EPYC).", "r²SCAN+rVV10 relaxation in VASP, 5 runs (116 to 117 atoms): 259 to 521 s each on 16 vCPUs (AMD EPYC).", "r²SCAN response to a field in VASP, with no result, 3 runs: 37 to 4,838 s each on 16 vCPUs (AMD EPYC, Intel Xeon).", "r²SCAN+rVV10 elastic constants in VASP, 5 runs (116 to 117 atoms): 586 to 855 s each on 16 vCPUs (AMD EPYC).", "HSE06 levels in VASP, 4 runs (116 to 117 atoms): 53 to 772 s each on 16 vCPUs (AMD EPYC, Intel Xeon).", "r²SCAN optical spectrum in VASP, 4 runs (116 to 117 atoms): 353 to 602 s each on 16 vCPUs (AMD EPYC).", "r²SCAN response to a field in VASP (117 atoms): 3,220 s on 16 vCPUs (AMD EPYC).", "a step, with no result: 9,047 s on 16 vCPUs (AMD EPYC).", "r²SCAN+rVV10 force constants in VASP (117 atoms): 616 s on 16 vCPUs (AMD EPYC)."]}